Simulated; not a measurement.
{"formula": "HgSe", "space_group": "P3_221", "property": "infrared spectrum", "method": {"name": "r²SCAN+rVV10, from the harmonic vibrations at Γ and the Born charges, with the response to a field in r²SCAN", "program": "dft", "known_error": "In our tests of r²SCAN on 200 measured infrared and Raman lines of 41 crystals, half of the frequencies were within 1.6% and nine in ten within 7%, soft ones worst, but no intensity was compared with a measurement."}, "notes": ["By symmetry, the optical modes are 2A1, seen in Raman spectra alone; 3A2, seen in infrared spectra alone; and 5E, seen in both Raman and infrared spectra.", "The lines are at their harmonic, transverse frequencies. Stability away from Γ wasn't calculated. Intensities are areas, averaged over directions and for a mole of the formula as it's written. A relative one has the largest as 100, and is null where symmetry forbids the line. Brackets give the direction of the field that is absorbed. Only the main shares of the kinetic energy are given. A line with no motion named may still stretch bonds.", "The values leave out spin–orbit coupling.", "The remaining notes are on the crystal's structure and ground state.", "Without spin–orbit coupling, a narrow gap in r²SCAN+rVV10 of a compound of Sb, Te, Hg or Tl can be too wide as well as too narrow."], "caution": "Some of these results are doubtful; see the notes after them.", "structure": {"cell": {"a": 4.298, "c": 9.795}, "sites": [["Hg", "3a", 0.304, 0, "2/3"], ["Se", "3b", 0.4857, 0, "1/6"]], "relaxed_in": "r²SCAN+rVV10", "starting_structure": "a calculated one from the Materials Project"}, "values": {"infrared_active_lines": 8, "strongest_line_cm-1": 71, "its_intensity_km_per_mol": 63.1, "total_intensity_km_per_mol": 274, "highest_polar_longitudinal_frequency_cm-1": 231, "lines": [{"frequency_cm-1": 30, "symmetry": "A2 (∥ c)", "relative_intensity": 11, "raman_active": false, "kinetic_energy": "Hg 83%, Se 17%"}, {"frequency_cm-1": 38, "symmetry": "A1", "relative_intensity": null, "raman_active": true, "kinetic_energy": "Hg 99%"}, {"frequency_cm-1": 39, "symmetry": "E (⊥ c)", "relative_intensity": 6, "raman_active": true, "kinetic_energy": "Hg 93%"}, {"frequency_cm-1": 71, "symmetry": "E (⊥ c)", "relative_intensity": 100, "raman_active": true, "kinetic_energy": "Hg 73%, Se 27%"}, {"frequency_cm-1": 75, "symmetry": "A2 (∥ c)", "relative_intensity": 78, "raman_active": false, "kinetic_energy": "Se 91%"}, {"frequency_cm-1": 78, "symmetry": "E (⊥ c)", "relative_intensity": 59, "raman_active": true, "kinetic_energy": "Se 82%, Hg 18%"}, {"frequency_cm-1": 149, "symmetry": "A1", "relative_intensity": null, "raman_active": true, "kinetic_energy": "Se 99%", "motion": "stretches Hg–Se"}, {"frequency_cm-1": 170, "symmetry": "E (⊥ c)", "relative_intensity": 20, "raman_active": true, "kinetic_energy": "Se 93%", "motion": "stretches Hg–Se"}, {"frequency_cm-1": 216, "symmetry": "E (⊥ c)", "relative_intensity": 78, "raman_active": true, "kinetic_energy": "Se 64%, Hg 36%", "motion": "stretches Hg–Se"}, {"frequency_cm-1": 221, "symmetry": "A2 (∥ c)", "relative_intensity": 82, "raman_active": false, "kinetic_energy": "Se 63%, Hg 37%", "motion": "stretches Hg–Se"}]}, "measured": ["Measured on HgSe (zinc blende, F-43m): zone-centre LO phonon 174 cm⁻¹ (298 K, resonance Raman scattering).", "Measured on HgSe (F-43m): zone-centre LO phonon 180 cm⁻¹.", "Measured on HgSe (F-43m): zone-centre LO phonon 163 cm⁻¹ (298 K)."], "ground_state": {"method": "r²SCAN+rVV10", "program": "dft", "energy_above_hull_meV_per_atom": 0, "magnetic_order": "none"}, "notes_on_the_results": {"notes": ["The second strongest line, at 221 cm⁻¹, is 82% as strong as the strongest, so a small error could make them change places.", "The Born charges, as means over directions and each element's atoms, are 2.25 for Hg and −2.25 for Se."]}, "run_times": {"this_property": ["r²SCAN+rVV10 finite-difference Γ-point phonons with their ground state (6 atoms, 196 k-points): 70 s on 16 vCPUs (AMD EPYC).", "r²SCAN DFPT permittivity and Born charges with their ground state (6 atoms, 196 k-points, 256-point k-mesh for the field's response in a reduced basis): 2.9 min on 16 vCPUs (Intel Xeon).", "Together these used 65 vCPU-minutes."]}}